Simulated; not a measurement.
{"formula": "Cu3Zn13", "space_group": "Amm2", "property": "electric field gradients and quadrupole couplings", "method": {"name": "r²SCAN", "program": "dft", "known_error": "In our tests on 74 crystals, 83 quadrupole couplings of various elements lay typically 10% from the measured ones, and within 25% four times in five, though small ones can be far off."}, "notes": ["The gradients are for atoms at rest. Vzz is the tensor's principal value of largest size. A coupling is the size of eQVzz/h, for the isotope's tabulated quadrupole moment Q (Stone, IAEA, INDC(NDS)-0833, 2021). A site's number counts its element's sites in the structure's order."], "caution": "Some of these results are doubtful; see the notes after them.", "structure": {"cell": {"a": 5.409, "b": 8.452, "c": 9.37}, "sites": [["Cu", "2a", 0, 0, 0], ["Cu", "4c", 0.2454, 0, 0.2494], ["Zn", "2a", 0, 0, 0.4975], ["Zn", "2b", 0.5, 0, 0.0068], ["Zn", "2b", 0.5, 0, 0.4987], ["Zn", "4c", 0.249, 0, 0.756], ["Zn", "4d", 0, 0.2466, 0.3344], ["Zn", "4e", 0.5, 0.2428, 0.3316], ["Zn", "8f", 0.2459, 0.2443, 0.0854]], "relaxed_in": "r²SCAN", "starting_structure": "a calculated one from the Alexandria database"}, "values": {"sites": {"Cu1": {"Vzz_1e21_V_per_m2": -0.89, "asymmetry": 0.75, "Vzz_axis": "along c", "isotope": "63Cu", "quadrupole_coupling_size_MHz": 4.73, "highest_NQR_line_MHz": 2.58}, "Cu2": {"Vzz_1e21_V_per_m2": -1.14, "asymmetry": 0.39, "Vzz_axis": "at 82° to its shortest bond (to Zn)", "isotope": "63Cu", "quadrupole_coupling_size_MHz": 6.08, "highest_NQR_line_MHz": 3.11}, "Zn1": {"Vzz_1e21_V_per_m2": 1.18, "asymmetry": 0.1, "isotope": "67Zn", "quadrupole_coupling_size_MHz": 3.49, "highest_NQR_line_MHz": 1.05}, "Zn2": {"Vzz_1e21_V_per_m2": -1.42, "asymmetry": 0.14, "isotope": "67Zn", "quadrupole_coupling_size_MHz": 4.19, "highest_NQR_line_MHz": 1.25}, "Zn3": {"Vzz_1e21_V_per_m2": 0.86, "asymmetry": 0.11, "isotope": "67Zn", "quadrupole_coupling_size_MHz": 2.54, "highest_NQR_line_MHz": 0.759}, "Zn4": {"Vzz_1e21_V_per_m2": 0.8, "asymmetry": 0.21, "isotope": "67Zn", "quadrupole_coupling_size_MHz": 2.36, "highest_NQR_line_MHz": 0.703}, "Zn5": {"Vzz_1e21_V_per_m2": -2.16, "asymmetry": 0.16, "isotope": "67Zn", "quadrupole_coupling_size_MHz": 6.37, "highest_NQR_line_MHz": 1.9}, "Zn6": {"Vzz_1e21_V_per_m2": -1.25, "asymmetry": 0.79, "isotope": "67Zn", "quadrupole_coupling_size_MHz": 3.7, "highest_NQR_line_MHz": 1.01}, "Zn7": {"Vzz_1e21_V_per_m2": -1.35, "asymmetry": 0.59, "isotope": "67Zn", "quadrupole_coupling_size_MHz": 3.97, "highest_NQR_line_MHz": 1.13}}}, "ground_state": {"method": "r²SCAN", "program": "dft", "energy_above_hull_meV_per_atom": 9, "magnetic_order": "none"}, "notes_on_the_results": {"notes": ["At Cu1, a coarser mesh of k-points changes the gradient by 9%.", "By Löwdin's projections, Cu1's d orbitals hold 9.82 electrons, and dxy + dx²−y² − (dxz + dyz)/2 − dz² is −0.01, with z along the axis of Vzz; Cu2's d orbitals hold 9.82 electrons, and dxy + dx²−y² − (dxz + dyz)/2 − dz² is −0.01, with z along the axis of Vzz. These counts move charge from anions to cations, so they compare only between sites with like neighbours, and to about 0.03 electron. A positive imbalance makes Vzz more positive, but uneven p orbitals, which aren't counted, often outweigh it.", "At Zn1, Zn2, Zn3, Zn4, Zn5, Zn6 and Zn7, a coarser mesh of k-points may change the gradient by up to a quarter, or by 0.04 × 10²¹ V/m² where it is small."]}, "run_times": {"this_property": ["r²SCAN single point with electric field gradients, 2 runs (16 atoms): 28 s (448 k-points) and 56 s (900 k-points) on 16 vCPUs.", "r²SCAN single point (16 atoms, 448 k-points): 37 s on 16 vCPUs (AMD EPYC).", "Together these used 32 vCPU-minutes."]}}